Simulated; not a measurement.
{"material": "amorphous Si₉₃H₇ at 2.303 g/cm³", "family": "covalent amorphous films", "design": {"base": "Si", "second": "H", "second_percent": 7, "third": null, "third_percent": 0, "fourth": null, "fourth_percent": 0, "packing": 100}, "nominal_atomic_percent": {"H": 7.0, "Si": 93.0}, "method": "One cell of this glass, which learned potentials quenched from the melt and DFT then relaxed. One cell's values scatter about the glass's. Springs hindered gas molecules from forming while it was hot, and where there is Si they also hinder any O from bonding to C or H. The density is an input. So fast a quench leaves far more dangling bonds than a real film has, and the composition may really crystallise or unmix. VASP then calculated the cells in r²SCAN+rVV10 at one k-point, without spin. A cell counts as relaxed if no force is over 0.15 eV/Å. A learned potential proposes how the ions follow a strain or a field, and directions in which it slides are pinned. That can leave one cell's modulus a fifth too high. The moduli are Voigt's averages, an upper bound. Neighbours are counted within 0.4 Å of the sum of their covalent radii but not across four-membered rings, and their means are over the atoms other than hydrogen. The mean bond length averages each kind of bond's median, and leaves out bonds to hydrogen. The formation energy is from the elements' crystals and molecules, whose runs had their own cutoff and k-meshes, with no correction. The electrons' responses are plain r²SCAN's. The spectrum is of independent electrons on a finer mesh, with the empty bands raised by HSE06's shift. The index is at 633 nm, from ε∞ in a finite field, with that spectrum's dispersion. A defect's absorption can pull a cell's index below √ε∞.", "check_against_measurements": {"summary": "Against measurements on deposited films, at their measured densities, this method's mean error, and its root-mean-square error in a change, were: Young's modulus 15% high and 31% (9 cases, and 4 with no value); index 31% high and 76% (10 cases, and 7 with no value); dielectric constant κ 4% low and 23% (13 cases, and 1 with no value). Over amorphous materials of all sorts, they were 1% high and 2% for 50 bond lengths, and 1% high and 13% for 53 coordination numbers. The index did no better than predicting no change. No formation energy or thermal conductivity was compared.", "properties": {"Young's modulus": {"bar": "missed, with an error in a change of 31%, against a bar of 22% and 143% for predicting no change", "least_change_taken_as_resolved": "37%"}, "dielectric constant κ": {"bar": "missed, with an error in a change of 23%, against a bar of 15% and 40% for predicting no change", "least_change_taken_as_resolved": "27%"}, "mean bond length": {"bar": "missed, with an error in a change of 2.7% among films, against a bar of 2% and 22% for predicting no change", "least_change_taken_as_resolved": "4%"}, "mean coordination number": {"bar": "missed, with an error in a change of 13% (15% among films), against a bar of 10% and 69% for predicting no change", "least_change_taken_as_resolved": "17%"}}, "failed": {"refractive index": "an error in a change of 76%, against a bar of 3.5% and 18% for predicting no change"}}, "atoms_in_the_cell": {"H": 8, "Si": 98}, "density_g_per_cm3": 2.303, "youngs_modulus_gpa": 112.706, "mean_coordination": 4.0, "mean_bond_length_angstrom": 2.346, "formation_energy_ev_per_atom": 0.263, "pressure_gpa": 1.701, "bulk_modulus_gpa": 78.533, "shear_modulus_gpa": 44.696, "hse06_gap_between_levels_at_gamma_ev": 0.36, "failures": ["It gave no response to a field. Its ε∞ was very uneven or far too large, as a level in the gap can make it, and is left out."], "structure_from_the_learned_potential": {"cubic_cell_side_angstrom": 12.579, "positions_angstrom": {"H": [[8.97, 5.27, 5.181], [4.221, 9.977, 11.776], [6.466, 10.893, 7.253], [0.632, 11.933, 3.584], [11.901, 8.307, 8.341], [8.33, 2.359, 11.546], [6.579, 5.014, 3.889], [8.075, 8.232, 0.718]], "Si": [[4.894, 11.593, 5.394], [7.159, 11.378, 4.729], [3.558, 5.319, 3.177], [0.104, 10.933, 9.974], [4.995, 5.799, 6.483], [6.518, 12.398, 2.736], [1.88, 0.529, 11.331], [4.564, 9.281, 5.194], [6.59, 2.375, 8.172], [11.0, 7.566, 12.102], [9.435, 12.468, 9.446], [0.779, 2.007, 5.972], [6.836, 4.688, 7.406], [6.534, 5.387, 11.139], [2.371, 8.674, 2.667], [12.067, 5.736, 6.808], [10.5, 10.399, 9.182], [2.087, 8.506, 7.408], [11.776, 6.879, 8.788], [1.998, 9.528, 9.532], [3.956, 0.02, 10.435], [9.938, 3.051, 7.365], [7.332, 11.942, 10.122], [12.231, 3.466, 7.413], [1.514, 6.553, 6.157], [11.387, 3.829, 2.916], [5.5, 5.987, 4.245], [8.728, 8.124, 6.13], [0.582, 11.356, 12.258], [0.516, 0.634, 2.816], [4.125, 5.686, 1.004], [5.965, 7.615, 10.99], [8.465, 4.037, 5.861], [4.554, 4.123, 10.64], [8.626, 1.119, 7.595], [10.528, 6.006, 3.362], [6.104, 8.225, 8.758], [8.808, 5.025, 10.638], [9.612, 8.713, 10.623], [11.644, 8.477, 1.553], [2.676, 1.383, 2.469], [9.911, 10.055, 6.886], [8.164, 12.35, 1.123], [7.988, 9.197, 4.145], [11.788, 0.062, 1.028], [2.962, 4.849, 6.845], [7.075, 11.011, 12.166], [8.614, 5.661, 1.897], [10.048, 11.829, 2.361], [6.016, 2.069, 3.219], [2.002, 8.238, 11.505], [9.974, 5.516, 0.02], [5.955, 1.218, 10.128], [10.846, 1.506, 10.285], [3.518, 12.062, 3.549], [6.544, 2.946, 1.138], [2.969, 2.848, 5.703], [8.149, 2.45, 4.172], [0.429, 0.745, 9.412], [9.141, 3.455, 2.341], [11.775, 4.073, 0.556], [3.005, 1.948, 0.229], [0.982, 10.258, 6.138], [2.481, 10.176, 4.385], [0.758, 4.515, 11.422], [5.938, 8.169, 3.603], [8.633, 1.954, 0.428], [3.892, 10.875, 8.96], [11.497, 9.357, 5.291], [1.684, 6.628, 3.725], [10.979, 1.931, 12.537], [4.572, 8.821, 1.848], [3.193, 3.527, 8.798], [7.758, 6.859, 7.836], [3.554, 12.339, 7.214], [10.276, 9.642, 3.197], [5.17, 2.288, 11.991], [3.833, 3.019, 3.598], [11.854, 1.951, 4.209], [7.714, 8.823, 11.97], [4.305, 1.957, 7.409], [9.502, 6.797, 9.331], [2.895, 4.236, 12.283], [9.223, 3.035, 9.552], [8.973, 12.048, 5.996], [4.114, 7.699, 12.413], [4.752, 11.317, 12.192], [12.496, 6.364, 2.14], [4.752, 11.137, 1.884], [4.423, 8.015, 7.152], [9.817, 0.729, 4.245], [0.92, 3.154, 9.414], [6.45, 5.224, 0.887], [10.716, 7.081, 5.425], [0.285, 6.738, 10.888], [6.204, 10.507, 8.675], [1.182, 12.534, 7.105], [1.089, 9.373, 0.806]]}}, "structure_relaxed_by_dft": {"cubic_cell_side_angstrom": 12.579, "positions_angstrom": {"H": [[8.934, 5.311, 5.188], [4.183, 9.964, 11.777], [6.488, 10.932, 7.24], [0.618, 11.879, 3.555], [11.932, 8.33, 8.345], [8.234, 2.385, 11.608], [6.543, 4.995, 3.834], [8.068, 8.242, 0.746]], "Si": [[4.923, 11.609, 5.399], [7.177, 11.358, 4.718], [3.555, 5.338, 3.17], [0.11, 10.937, 9.984], [4.998, 5.803, 6.474], [6.522, 12.382, 2.736], [1.922, 0.532, 11.339], [4.568, 9.28, 5.206], [6.57, 2.358, 8.148], [11.028, 7.586, 12.115], [9.439, 12.484, 9.462], [0.763, 2.002, 5.957], [6.829, 4.677, 7.402], [6.54, 5.394, 11.103], [2.376, 8.68, 2.652], [12.072, 5.761, 6.807], [10.508, 10.406, 9.187], [2.074, 8.506, 7.401], [11.791, 6.9, 8.794], [2.015, 9.539, 9.523], [3.979, 12.567, 10.455], [9.942, 3.045, 7.323], [7.333, 11.932, 10.116], [12.224, 3.491, 7.382], [1.513, 6.58, 6.116], [11.328, 3.764, 2.912], [5.502, 5.996, 4.238], [8.702, 8.101, 6.127], [0.615, 11.369, 12.268], [0.504, 0.601, 2.806], [4.135, 5.684, 0.994], [5.98, 7.626, 10.989], [8.45, 4.058, 5.847], [4.593, 4.11, 10.658], [8.62, 1.139, 7.604], [10.552, 5.95, 3.37], [6.105, 8.23, 8.754], [8.824, 5.04, 10.626], [9.631, 8.724, 10.634], [11.632, 8.523, 1.56], [2.664, 1.365, 2.485], [9.878, 10.031, 6.911], [8.148, 12.344, 1.111], [7.999, 9.179, 4.141], [11.774, 0.037, 1.019], [2.95, 4.882, 6.831], [7.062, 10.995, 12.16], [8.63, 5.648, 1.861], [10.03, 11.837, 2.359], [5.978, 2.039, 3.266], [2.018, 8.247, 11.499], [10.004, 5.528, 12.567], [5.958, 1.217, 10.131], [10.855, 1.51, 10.294], [3.499, 12.048, 3.583], [6.548, 2.939, 1.194], [2.945, 2.865, 5.712], [8.111, 2.436, 4.2], [0.484, 0.733, 9.418], [9.065, 3.438, 2.347], [11.802, 4.081, 0.585], [3.03, 1.939, 0.252], [0.957, 10.252, 6.134], [2.478, 10.14, 4.393], [0.763, 4.512, 11.428], [5.944, 8.173, 3.595], [8.668, 1.927, 0.412], [3.902, 10.865, 8.952], [11.469, 9.362, 5.306], [1.676, 6.637, 3.693], [11.011, 1.94, 12.552], [4.576, 8.844, 1.852], [3.221, 3.576, 8.788], [7.756, 6.837, 7.846], [3.56, 12.339, 7.215], [10.274, 9.671, 3.203], [5.211, 2.256, 12.012], [3.799, 3.031, 3.598], [11.828, 1.902, 4.212], [7.733, 8.815, 11.979], [4.29, 1.966, 7.417], [9.516, 6.821, 9.326], [2.904, 4.227, 12.283], [9.289, 3.063, 9.537], [8.941, 12.039, 6.042], [4.139, 7.718, 12.417], [4.745, 11.291, 12.207], [12.476, 6.404, 2.11], [4.733, 11.168, 1.893], [4.406, 8.011, 7.163], [9.784, 0.701, 4.279], [0.942, 3.156, 9.388], [6.468, 5.21, 0.867], [10.699, 7.074, 5.42], [0.303, 6.743, 10.899], [6.222, 10.51, 8.651], [1.19, 12.53, 7.068], [1.106, 9.385, 0.802]]}}, "run_times": ["melt and quenches on learned NEPs in LAMMPS, and an anneal on PET-MAD-S 1.6, 6 runs (102 to 108 atoms): 3,976 to 4,289 s each on 4 vCPUs (AMD EPYC).", "r²SCAN+rVV10 relaxation in VASP, 6 runs (102 to 108 atoms): 186 to 433 s each on 16 vCPUs (AMD EPYC, Intel Xeon).", "r²SCAN response to a field in VASP, 2 runs (106 to 107 atoms): 1,450 to 1,461 s each on 16 vCPUs (AMD EPYC).", "r²SCAN+rVV10 force constants in VASP, 2 runs (106 to 107 atoms): 306 to 317 s each on 16 vCPUs (AMD EPYC, Intel Xeon).", "r²SCAN+rVV10 elastic constants in VASP, 6 runs (102 to 108 atoms): 610 to 842 s each on 16 vCPUs (AMD EPYC).", "HSE06 levels in VASP, 4 runs (102 to 107 atoms): 78 to 95 s each on 16 vCPUs (AMD EPYC, Intel Xeon).", "r²SCAN optical spectrum in VASP, 4 runs (102 to 107 atoms): 237 to 364 s each on 16 vCPUs (AMD EPYC).", "r²SCAN response to a field in VASP, with no result, 2 runs: 36 to 45 s each on 16 vCPUs (AMD EPYC)."]}